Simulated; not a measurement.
{"series": "Crystals in Fd-3m with 2 Zr and 4 X in the primitive cell: Hall coefficients", "what_changes": "the element X, and at times its site or the structure's type", "about": "These values are gathered from the members' own records, and the series may have further members that aren't given here. A pair of members is compared in the methods that have both. The methods disagree on it if two put it in opposite orders, each by more than any stated margin, and it's otherwise too close to tell if one is within that margin. Signs are counted likewise. A percentage is null where the mean size is within the margin. Agreement between methods doesn't show that they're right.", "quantities": [{"quantity": "the mean weak-field Hall coefficient at 295 K, for equal mean free paths, in 1e-10 m³/C", "methods_and_checks": ["Plane-wave PAW DFT, on perfect crystals at zero pressure, some of which may really be disordered, or stable only at another pressure or temperature. The main method is r²SCAN. Every method takes the main one's 0 K lattice. The transport is semiclassical, and the scattering isn't calculated: all states are assumed to have equal paths. The mean is a third of the Hall tensor's trace, and is negative for electrons. Our Hall coefficients missed their lab check, which was fixed beforehand for equal paths. In 15 nonmagnetic compounds at room temperature, two of them silicides and none an aluminide, the main method's differed from the measured ones by a median 59%, with one sign wrong, and 5 of 14 elements' signs were wrong too. For equal times the compounds' differed by 57%, with no sign wrong. With the phonons' own scattering they differed by 39%, with no sign wrong, in the 14 that gave a value. Most of the measurements are of films or were read off figures, and three doubtful ones were left out. Other studies of three of our worst misses, which we looked for only afterwards, differ from those used by up to tenfold and lie nearer to ours, so these figures may overstate our errors up to twofold."], "members": [{"member": "ZrNi2 (Fd-3m)", "note": "In HSE06 the program warned of a possible lower state, with a gap or unpaired spins, though true metals can get that warning too. None was searched for. Its lattice has imaginary harmonic phonons at 295 K in r²SCAN, of up to 7.2i meV. Whether the real crystal keeps this structure wasn't calculated. In r²SCAN the program warned that its phonons hadn't converged with their meshes. The mean Hall coefficient's sign depends on the scattering: r²SCAN's for equal paths is the opposite of that for equal times, and so may be wrong. In r²SCAN its bands' parts of the mean Hall coefficient for equal paths nearly cancel, so unequal scattering could change even its sign. In LAK and HSE06 the Hall tensor's terms change sharply with energy, which our row of energies may not resolve, so at 295 K it may be 10% off or more.", "r²SCAN": -0.247, "PBEsol": -0.709, "LAK": 0.829, "HSE06": 0.916, "r²SCAN with spin–orbit coupling": -0.238}, {"member": "ZrMo2 (Fd-3m)", "note": "In HSE06 the program warned of a possible lower state, with a gap or unpaired spins, though true metals can get that warning too. None was searched for. In r²SCAN its bands' parts of the mean Hall coefficient for equal paths nearly cancel, so unequal scattering could change even its sign.", "r²SCAN": 0.202, "PBEsol": 0.265, "LAK": 0.126, "HSE06": -0.106, "r²SCAN with spin–orbit coupling": 0.2}, {"member": "ZrW2 (Fd-3m)", "note": "The mean Hall coefficient's sign depends on the scattering: r²SCAN's for equal paths is the opposite of that for equal times and the phonons' own scattering in r²SCAN, and so may be wrong. In r²SCAN its bands' parts of the mean Hall coefficient for equal paths nearly cancel, so unequal scattering could change even its sign.", "r²SCAN": -1.43, "PBEsol": -0.838, "LAK": -3.04, "HSE06": -3.49, "r²SCAN with spin–orbit coupling": -1.23}], "agreement": {"margin": 0.05, "all methods": {"on_each_member's_sign": {"agree": 1, "disagree": 2}, "on_each_pair's_order": {"agree": 2, "disagree": 1}}, "PBEsol against r²SCAN": {"on_each_member's_sign": {"agree": 3, "disagree": 0}, "on_each_pair's_order": {"agree": 3, "disagree": 0}, "mean_difference": 0.0643, "mean_absolute_difference_as_percent_of_the_mean_size": 59.4, "mean_absolute_difference_in_changes_between_members_as_percent_of_their_mean_size": 64.6}, "LAK against r²SCAN": {"on_each_member's_sign": {"agree": 2, "disagree": 1}, "on_each_pair's_order": {"agree": 2, "disagree": 1}, "mean_difference": -0.203, "mean_absolute_difference_as_percent_of_the_mean_size": 147.0, "mean_absolute_difference_in_changes_between_members_as_percent_of_their_mean_size": 164.6}, "HSE06 against r²SCAN": {"on_each_member's_sign": {"agree": 1, "disagree": 2}, "on_each_pair's_order": {"agree": 2, "disagree": 1}, "mean_difference": -0.402, "mean_absolute_difference_as_percent_of_the_mean_size": 187.9, "mean_absolute_difference_in_changes_between_members_as_percent_of_their_mean_size": 197.5}, "r²SCAN with spin–orbit coupling against r²SCAN": {"on_each_member's_sign": {"agree": 3, "disagree": 0}, "on_each_pair's_order": {"agree": 3, "disagree": 0}, "mean_difference": 0.069, "mean_absolute_difference_as_percent_of_the_mean_size": 11.2, "mean_absolute_difference_in_changes_between_members_as_percent_of_their_mean_size": 12.4}}}, {"quantity": "the mean weak-field Hall coefficient at 295 K, for equal relaxation times, in 1e-10 m³/C", "methods_and_checks": ["Plane-wave PAW DFT, on perfect crystals at zero pressure, some of which may really be disordered, or stable only at another pressure or temperature. The main method is r²SCAN. Every method takes the main one's 0 K lattice. The transport is semiclassical, and the scattering isn't calculated: all states are assumed to have equal times. The mean is a third of the Hall tensor's trace, and is negative for electrons. Our Hall coefficients missed their lab check, which was fixed beforehand for equal paths. In 15 nonmagnetic compounds at room temperature, two of them silicides and none an aluminide, the main method's differed from the measured ones by a median 59%, with one sign wrong, and 5 of 14 elements' signs were wrong too. For equal times the compounds' differed by 57%, with no sign wrong. With the phonons' own scattering they differed by 39%, with no sign wrong, in the 14 that gave a value. Most of the measurements are of films or were read off figures, and three doubtful ones were left out. Other studies of three of our worst misses, which we looked for only afterwards, differ from those used by up to tenfold and lie nearer to ours, so these figures may overstate our errors up to twofold."], "members": [{"member": "ZrNi2 (Fd-3m)", "note": "In HSE06 the program warned of a possible lower state, with a gap or unpaired spins, though true metals can get that warning too. None was searched for. Its lattice has imaginary harmonic phonons at 295 K in r²SCAN, of up to 7.2i meV. Whether the real crystal keeps this structure wasn't calculated. In r²SCAN the program warned that its phonons hadn't converged with their meshes. The mean Hall coefficient's sign depends on the scattering: r²SCAN's for equal paths is the opposite of that for equal times, and so may be wrong. In r²SCAN its bands' parts of the mean Hall coefficient for equal paths nearly cancel, so unequal scattering could change even its sign. In LAK and HSE06 the Hall tensor's terms change sharply with energy, which our row of energies may not resolve, so at 295 K it may be 10% off or more.", "r²SCAN": 2.28, "PBEsol": 1.61, "LAK": 3.71, "HSE06": 2.99, "r²SCAN with spin–orbit coupling": 2.25}, {"member": "ZrMo2 (Fd-3m)", "note": "In HSE06 the program warned of a possible lower state, with a gap or unpaired spins, though true metals can get that warning too. None was searched for. In r²SCAN its bands' parts of the mean Hall coefficient for equal paths nearly cancel, so unequal scattering could change even its sign.", "r²SCAN": 1.15, "PBEsol": 1.25, "LAK": 1.03, "HSE06": 0.831, "r²SCAN with spin–orbit coupling": 1.14}, {"member": "ZrW2 (Fd-3m)", "note": "The mean Hall coefficient's sign depends on the scattering: r²SCAN's for equal paths is the opposite of that for equal times and the phonons' own scattering in r²SCAN, and so may be wrong. In r²SCAN its bands' parts of the mean Hall coefficient for equal paths nearly cancel, so unequal scattering could change even its sign.", "r²SCAN": 0.956, "PBEsol": 1.16, "LAK": 0.693, "HSE06": 0.621, "r²SCAN with spin–orbit coupling": 1.14}], "agreement": {"margin": 0.05, "all methods": {"on_each_member's_sign": {"agree": 3, "disagree": 0}, "on_each_pair's_order": {"agree": 2, "disagree": 0, "too_close_to_tell": 1}}, "PBEsol against r²SCAN": {"on_each_member's_sign": {"agree": 3, "disagree": 0}, "on_each_pair's_order": {"agree": 3, "disagree": 0}, "mean_difference": -0.122, "mean_absolute_difference_as_percent_of_the_mean_size": 22.2, "mean_absolute_difference_in_changes_between_members_as_percent_of_their_mean_size": 66.0}, "LAK against r²SCAN": {"on_each_member's_sign": {"agree": 3, "disagree": 0}, "on_each_pair's_order": {"agree": 3, "disagree": 0}, "mean_difference": 0.349, "mean_absolute_difference_as_percent_of_the_mean_size": 41.3, "mean_absolute_difference_in_changes_between_members_as_percent_of_their_mean_size": 127.9}, "HSE06 against r²SCAN": {"on_each_member's_sign": {"agree": 3, "disagree": 0}, "on_each_pair's_order": {"agree": 3, "disagree": 0}, "mean_difference": 0.0187, "mean_absolute_difference_as_percent_of_the_mean_size": 31.1, "mean_absolute_difference_in_changes_between_members_as_percent_of_their_mean_size": 78.9}, "r²SCAN with spin–orbit coupling against r²SCAN": {"on_each_member's_sign": {"agree": 3, "disagree": 0}, "on_each_pair's_order": {"agree": 2, "disagree": 0, "too_close_to_tell": 1}, "mean_difference": 0.048, "mean_absolute_difference_as_percent_of_the_mean_size": 5.1, "mean_absolute_difference_in_changes_between_members_as_percent_of_their_mean_size": 16.2}}}, {"quantity": "the mean weak-field Hall coefficient at 295 K, for the phonons' own scattering, in 1e-10 m³/C", "methods_and_checks": ["Plane-wave PAW DFT, on perfect crystals at zero pressure, some of which may really be disordered, or stable only at another pressure or temperature. The main method is r²SCAN. The linearised Boltzmann equation was solved at 295 K, at each functional's own 0 K lattice and without spin–orbit coupling, with harmonic phonons and their couplings from density-functional perturbation theory. It leaves out thermal expansion, anharmonicity, defects and all other scattering. The mean is a third of the Hall tensor's trace, and is negative for electrons. Our Hall coefficients missed their lab check, which was fixed beforehand for equal paths. In 15 nonmagnetic compounds at room temperature, two of them silicides and none an aluminide, the main method's differed from the measured ones by a median 59%, with one sign wrong, and 5 of 14 elements' signs were wrong too. For equal times the compounds' differed by 57%, with no sign wrong. With the phonons' own scattering they differed by 39%, with no sign wrong, in the 14 that gave a value. Most of the measurements are of films or were read off figures, and three doubtful ones were left out. Other studies of three of our worst misses, which we looked for only afterwards, differ from those used by up to tenfold and lie nearer to ours, so these figures may overstate our errors up to twofold."], "members": [{"member": "ZrNi2 (Fd-3m)", "note": "In HSE06 the program warned of a possible lower state, with a gap or unpaired spins, though true metals can get that warning too. None was searched for. Its lattice has imaginary harmonic phonons at 295 K in r²SCAN, of up to 7.2i meV. Whether the real crystal keeps this structure wasn't calculated. In r²SCAN the program warned that its phonons hadn't converged with their meshes. There's no value in r²SCAN."}, {"member": "ZrMo2 (Fd-3m)", "note": "In HSE06 the program warned of a possible lower state, with a gap or unpaired spins, though true metals can get that warning too. None was searched for.", "r²SCAN": 1.31}, {"member": "ZrW2 (Fd-3m)", "r²SCAN": 1.59}]}, {"quantity": "the transverse magnetoresistance at 295 K, in 10 T and for a path of 10 nm, in %", "methods_and_checks": ["Plane-wave PAW DFT, on perfect crystals at zero pressure, some of which may really be disordered, or stable only at another pressure or temperature. The main method is r²SCAN. Every method takes the main one's 0 K lattice. The transport is semiclassical, and the scattering isn't calculated: all states are assumed to have equal paths. It's a mean over three axes at right angles, and has no lab check."], "members": [{"member": "ZrNi2 (Fd-3m)", "note": "In HSE06 the program warned of a possible lower state, with a gap or unpaired spins, though true metals can get that warning too. None was searched for. Its lattice has imaginary harmonic phonons at 295 K in r²SCAN, of up to 7.2i meV. Whether the real crystal keeps this structure wasn't calculated. In r²SCAN the program warned that its phonons hadn't converged with their meshes.", "r²SCAN": 1.3, "PBEsol": 1.4, "LAK": 1.5, "HSE06": 1.7, "r²SCAN with spin–orbit coupling": 1.2}, {"member": "ZrMo2 (Fd-3m)", "note": "In HSE06 the program warned of a possible lower state, with a gap or unpaired spins, though true metals can get that warning too. None was searched for.", "r²SCAN": 0.51, "PBEsol": 0.52, "LAK": 0.51, "HSE06": 0.54, "r²SCAN with spin–orbit coupling": 0.51}, {"member": "ZrW2 (Fd-3m)", "r²SCAN": 0.76, "PBEsol": 0.71, "LAK": 0.77, "HSE06": 0.77, "r²SCAN with spin–orbit coupling": 0.69}], "agreement": {"margin": 0.01, "all methods": {"on_each_member's_sign": {"agree": 3, "disagree": 0}, "on_each_pair's_order": {"agree": 3, "disagree": 0}}, "PBEsol against r²SCAN": {"on_each_member's_sign": {"agree": 3, "disagree": 0}, "on_each_pair's_order": {"agree": 3, "disagree": 0}, "mean_difference": 0.02, "mean_absolute_difference_as_percent_of_the_mean_size": 6.2, "mean_absolute_difference_in_changes_between_members_as_percent_of_their_mean_size": 19.0}, "LAK against r²SCAN": {"on_each_member's_sign": {"agree": 3, "disagree": 0}, "on_each_pair's_order": {"agree": 3, "disagree": 0}, "mean_difference": 0.07, "mean_absolute_difference_as_percent_of_the_mean_size": 8.2, "mean_absolute_difference_in_changes_between_members_as_percent_of_their_mean_size": 25.3}, "HSE06 against r²SCAN": {"on_each_member's_sign": {"agree": 3, "disagree": 0}, "on_each_pair's_order": {"agree": 3, "disagree": 0}, "mean_difference": 0.147, "mean_absolute_difference_as_percent_of_the_mean_size": 17.1, "mean_absolute_difference_in_changes_between_members_as_percent_of_their_mean_size": 49.4}, "r²SCAN with spin–orbit coupling against r²SCAN": {"on_each_member's_sign": {"agree": 3, "disagree": 0}, "on_each_pair's_order": {"agree": 3, "disagree": 0}, "mean_difference": -0.0567, "mean_absolute_difference_as_percent_of_the_mean_size": 6.6, "mean_absolute_difference_in_changes_between_members_as_percent_of_their_mean_size": 12.7}}}]}